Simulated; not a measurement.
{"material": "amorphous Zn₃₁Al₃₀In₂₆Ga₁₃ oxide", "nominal_atomic_percent": {"Al": 12.79, "Ga": 5.54, "In": 11.09, "O": 57.36, "Zn": 13.22}, "how_its_cells_were_made": "The learned potential PET-MAD-S 1.6 cooled 6 melts of about 100 atoms (starting temperature 3100 to 4000 K) at 69 to 250 K/ps, with its pressure corrected to DFT's, to 45% of their starting temperature, and then to 300 K in a few ps. VASP, in r²SCAN+rVV10 without spin, then relaxed each glass's atoms and volume at 0 K. Springs kept the hot anions from pairing. So fast a quench leaves more disorder than a real glass has, and the composition may really crystallise or unmix.", "cell": "Number 2 of 6. One cell's values scatter about the glass's.", "atoms_in_the_cell": {"Al": 12, "Ga": 5, "In": 11, "O": 55, "Zn": 13}, "structure": {"method": "A learned potential's quench, last relaxed in r²SCAN+rVV10 by our DFT code.", "cubic_cell_side_angstrom": 10.631, "positions_angstrom": {"Al": [[6.09, 8.62, 9.2], [8.36, 1.52, 5.27], [9.75, 6.86, 6.1], [5.4, 7.17, 0.97], [7.14, 4.75, 1.97], [4.83, 8.63, 6.54], [4.9, 5.81, 3.64], [1.69, 9.76, 2.52], [9.9, 2.7, 10.12], [3.36, 3.5, 4.64], [8.94, 10.16, 9.89], [0.61, 8.15, 8.4]], "Ga": [[1.73, 1.17, 0.35], [10.25, 4.93, 1.79], [7.8, 4.43, 4.49], [2.99, 8.82, 10.46], [3.51, 5.59, 7.17]], "In": [[1.55, 3.15, 7.83], [3.59, 0.38, 8.45], [5.64, 3.09, 6.97], [4.58, 9.08, 3.3], [0.19, 0.06, 7.17], [6.41, 5.05, 9.5], [4.32, 3.0, 10.01], [0.42, 2.24, 3.17], [2.08, 7.86, 5.26], [6.94, 6.5, 6.52], [3.2, 0.71, 5.22]], "O": [[9.94, 3.08, 1.25], [10.16, 9.52, 8.83], [9.84, 3.94, 8.94], [2.73, 4.65, 5.76], [5.87, 8.68, 1.76], [4.83, 0.99, 10.18], [0.91, 0.6, 1.94], [4.39, 9.08, 9.24], [4.47, 0.55, 3.37], [5.27, 5.15, 7.43], [2.3, 9.67, 4.2], [4.29, 10.28, 6.63], [7.86, 5.57, 8.16], [3.93, 4.38, 3.26], [3.61, 7.1, 3.64], [7.35, 4.05, 0.45], [3.18, 9.72, 1.56], [3.68, 2.54, 8.09], [6.82, 3.39, 3.15], [6.34, 2.89, 8.87], [0.93, 8.21, 2.29], [0.93, 2.22, 9.71], [7.62, 3.04, 5.93], [3.03, 2.33, 1.05], [7.04, 0.52, 4.71], [9.11, 9.47, 0.88], [6.32, 7.15, 10.14], [9.06, 0.42, 6.38], [3.66, 7.26, 0.73], [0.5, 6.64, 5.04], [2.28, 5.07, 8.41], [6.79, 1.05, 1.49], [8.86, 5.35, 5.72], [6.21, 8.2, 7.51], [1.92, 1.07, 7.0], [8.43, 7.94, 5.81], [5.65, 8.53, 4.98], [3.6, 7.36, 6.6], [4.65, 2.47, 5.3], [6.18, 5.49, 4.83], [2.14, 10.43, 9.85], [1.65, 7.72, 9.73], [7.2, 9.9, 9.63], [10.29, 6.82, 7.79], [4.46, 4.94, 10.42], [5.88, 5.98, 2.16], [8.63, 5.14, 2.87], [0.75, 4.3, 3.22], [2.21, 2.24, 4.22], [8.88, 1.29, 9.94], [1.55, 5.36, 1.08], [1.2, 8.87, 6.89], [9.17, 1.99, 3.78], [9.63, 6.19, 0.54], [0.12, 3.33, 6.35]], "Zn": [[9.5, 5.82, 9.29], [2.6, 4.02, 1.91], [4.48, 0.75, 1.43], [9.03, 3.96, 7.19], [10.11, 7.91, 1.1], [0.71, 4.7, 5.14], [8.2, 2.26, 2.01], [2.29, 6.84, 2.13], [2.59, 5.91, 10.11], [6.84, 1.37, 10.04], [5.93, 1.75, 3.72], [7.46, 9.46, 5.38], [7.31, 9.83, 1.39]]}}, "density": {"method": "The volume that VASP's r²SCAN+rVV10 gave after the learned potential's quench.", "known_error": "It was 4% from the measured density (root mean square) in 45 oxide glasses and dense films.", "g_per_cm3": 5.07}, "thermal_conductivity": {"method": "Calculated by the harmonic theory of Allen and Feldman, in r²SCAN+rVV10 without spin, by our plane-wave PAW DFT code. That relaxed the cell's atoms again at its volume, to 0.003 eV/Å, and found its force constants by perturbation theory, at 500 eV and Γ. They were interpolated to 4×4×4 wavevectors, with the long-ranged forces of the Born charges. A mode's diffusivity sums its couplings to the others by the heat flux, and we gave that sum's delta function a Gaussian's standard deviation of 1.2 meV, which is four spacings of the lower half of the modes. The modes have Bose–Einstein statistics, and the structure is frozen at every temperature. Anharmonicity, the long free paths of sound waves, any electrons' heat and a film's interfaces are left out.", "known_error": "It usually reads low, and it failed its check on films. For about 55 bulk oxide glasses at room temperature, it gave a median 0.8 of the measured value, and 0.65 to 1.1 for eight in ten. About a quarter of those were measured as diffusivities, which we multiplied by our own heat capacities. For 19 oxide and nitride films the median was 0.8 too, but that range was 0.5 to 1.6, and it predicted the changes between one laboratory's films no better than assuming none. In–Zn and In–Ga–Zn oxides read 0.45 to 0.75, and no oxide of Hf or Zr could be checked. Other temperatures are nearly unchecked, and the cold values can be much lower still, as Si₃N₄'s was at 100 K.", "at_300_k_w_per_m_k": 0.781, "along_x_y_and_z_at_300_k_w_per_m_k": [0.744, 0.813, 0.787], "by_temperature_w_per_m_k": {"100 K": 0.437, "150 K": 0.577, "200 K": 0.671, "250 K": 0.736, "300 K": 0.781, "400 K": 0.838, "500 K": 0.87, "600 K": 0.889}}, "dielectric_response": {"method": "Perturbation theory in r²SCAN+rVV10 by our DFT code, on a shifted 2×2×2 mesh, with the ions' part from the harmonic modes at Γ. One soft mode can dominate that part in a cell.", "known_error": "These weren't themselves checked against measurements. In 356 oxide cells both constants were a median 2% above those of a method in VASP, whose static constant erred by about 25% against measured oxides. That one was 1.6 to 1.8 times too high for five of nine films with much La or Zr, and only 0.4 to 0.6 of the four highest measured constants, those of Nb₂O₅, SrTa₂O₆, LaLuO₃ and a bismuth borate.", "electronic_dielectric_constant": 3.56, "static_dielectric_constant": 11.3, "mean_born_charges_e": {"Al": 2.67, "Ga": 2.89, "In": 3.1, "O": -1.96, "Zn": 2.09}}, "notes_on_the_results": {"remarks": ["1 of the 6 melts showed Bragg peaks at first, and ended amorphous only when cooled again, faster."]}, "run_times": ["r²SCAN+rVV10 relaxation, perturbation theory with a field and Allen–Feldman sums in our DFT code (96 atoms): 539 s on 16 vCPUs (AMD EPYC)."]}